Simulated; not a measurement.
{"formula": "Zr2RhIr", "space_group": "Cmcm", "property": "orbital make-up of the electronic states", "method": {"name": "r²SCAN, with Löwdin's projections of the states", "program": "our DFT code", "known_error": "In our tests on 61 crystals, our DFT code and VASP agreed within 0.05 eV on a centre and 1 point on a share nine times in ten, but another choice of orbitals often changes a share by 10 to 60% of itself, and typically moves a centre by 0.1 eV, or by 0.3 for an early metal's d and 0.7 for a metal's p."}, "notes": ["Our DFT code projects the states on free atoms' orbitals, made orthogonal by Löwdin's method, and our own script averages over energy, so counts and shares are approximate.", "A shell's centre is the mean energy of the middle 80% of its filled states, over all its element's atoms, and its marks are the means around their 10% and 90% points. Its count includes its share of the bonds, so a formally empty shell has one too.", "Energies are from the Fermi level, and states are counted down to −12 eV, or −17 for Zr 4d. A shell may have gaps between its marks, so its centre is a mean and needn't be a level. Weight in a distant band can pull a mark far out, and the centre too.", "Densities of states are of both spins, and are converged to about 5%, except beside narrow peaks and in dips. Those at the Fermi level are averaged over about 0.1 eV, so beside a steep edge they take in its tail.", "The rest of the states lies in shells that aren't named, such as most elements' outer s, or in no orbital, as between the atoms. Most metals' empty p shells aren't projected on, so their neighbours' counts and shares take in part of that weight.", "These states are calculated without spin–orbit coupling, which would split Ir 5d."], "values": {"filled_shells": {"Zr 4d": {"electrons_per_atom": 2.9, "centre_eV": -2.97, "lower_mark_eV": -4.8, "upper_mark_eV": -0.7}, "Rh 4d": {"electrons_per_atom": 8.3, "centre_eV": -3.0, "lower_mark_eV": -4.5, "upper_mark_eV": -1.5}, "Ir 5d": {"electrons_per_atom": 8.0, "centre_eV": -3.28, "lower_mark_eV": -4.5, "upper_mark_eV": -1.8}}, "states_at_the_fermi_level_per_eV_per_atom": 0.37, "mean_states_per_eV_per_atom_in_ranges_from_the_fermi_level": {"−1.5 to 0 eV": 0.56, "−0.3 to 0 eV": 0.44, "0 to 0.3 eV": 0.34, "0 to 1.5 eV": 0.83}, "shares_at_the_fermi_level_percent": {"Zr 4d": 43, "Rh 4d": 15, "Ir 5d": 13, "the rest": 28}, "states_at_the_fermi_level_per_eV_per_atom_of_its_element": {"Zr 4d": 0.32, "Rh 4d": 0.23, "Ir 5d": 0.2}}, "structure": {"cell": {"a": 3.42, "b": 19.809, "c": 4.31}, "sites": [["Zr", "4c", 0, 0.0617, 0.25], ["Zr", "4c", 0, 0.8042, 0.25], ["Rh", "4c", 0, 0.4443, 0.25], ["Ir", "4c", 0, 0.6676, 0.25]], "relaxed_in": "r²SCAN", "starting_structure": "a calculated one from the Open Quantum Materials Database"}, "ground_state": {"method": "r²SCAN", "program": "our DFT code", "energy_above_hull_meV_per_atom": 0, "magnetic_order": "none"}, "notes_on_the_results": {"notes": ["Within 1.5 eV of the Fermi level the density of states, per eV and atom and averaged over about 0.1 eV, is highest (1.17) at the upper end of that range. Within 1.5 eV of the Fermi level it is lowest (0.33) at +0.15 eV."]}, "run_times": {"this_property": ["Our DFT code, r²SCAN single point with density of states (8 atoms, 968 k-points, 5,415-point k-mesh for the density of states): 47 s on 16 vCPUs (AMD EPYC)."]}}